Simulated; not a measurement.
{"formula": "SrTeS3", "space_group": "Pna2_1", "property": "band gap under pressure", "method": {"name": "r²SCAN+rVV10, from cells of slightly less and more volume with the shape and atoms relaxed, at 0 K", "program": "dft", "known_error": "In our tests of r²SCAN on nine mostly stiff crystals without moments, the gap's dE/d ln V was on average 1.0 eV from the measured one and its dE/dP 7 meV per GPa, though a soft crystal's error per GPa can be many times that."}, "notes": ["The slopes leave out spin–orbit coupling, which can change them.", "The remaining notes are on the crystal's structure and ground state.", "The gap in r²SCAN+rVV10 is typically 20 to 30% too narrow, by our tests."], "caution": "The crystal's structure or ground state is in some doubt; see the notes after the results.", "values": {"gap_slope_with_pressure_meV_per_GPa": -184, "gap_slope_with_log_volume_eV": 5.81, "least_direct_gap_slope_with_log_volume_eV": 5.81, "hydrostatic_bulk_modulus_GPa": 31.7}, "structure": {"cell": {"a": 7.684, "b": 6.912, "c": 10.045}, "sites": [["Sr", "4a", 0.1056, 0.0414, 0], ["Te", "4a", 0.04, 0.5381, 0.214], ["S", "4a", 0.0368, 0.3576, 0.4965], ["S", "4a", 0.1714, 0.8205, 0.3036], ["S", "4a", 0.2058, 0.8431, 0.6833]], "relaxed_in": "r²SCAN+rVV10", "starting_structure": "a calculated one from the Alexandria database"}, "ground_state": {"method": "r²SCAN+rVV10", "program": "dft", "energy_above_hull_meV_per_atom": 25, "band_gap_eV": 1.57, "band_gap_with_spin_orbit_eV": 1.49, "magnetic_order": "none"}, "notes_on_the_results": {"notes": ["With 2% less and more volume (steps of 0.02 in ln V), and the shape and atoms relaxed, the pressure changes by +0.66 and −0.60 GPa, which is a bulk modulus of 31.7 GPa. Each 1% of volume changes a by 0.27%, b by 0.47% and c by 0.26%.", "The r²SCAN+rVV10 gap changes by −118 meV when squeezed and by +115 meV when stretched, so dE/d ln V is 5.81 eV and dE/dP is −183.6 meV per GPa.", "The gap stays direct, so the least direct gap has nearly the same slope.", "The remaining notes are on the crystal's structure and ground state.", "The crystal lies 25 meV per atom above another structure of this formula, one built by analogy with a form of SrSnS₃, in space group P2_12_12_1."]}, "run_times": {"this_property": ["r²SCAN+rVV10 relaxation in a fixed cell, 8 runs (20 atoms, 72 k-points): from 25 s (3 steps) to 71 s (6 steps) on 16 vCPUs (AMD EPYC), summing to 5.1 min.", "r²SCAN+rVV10 single point with band energies, 3 runs (20 atoms, 24 k-points, bands at 33 k-points): 18 to 19 s each on 16 vCPUs (AMD EPYC), summing to 55 s.", "Together these used 96 vCPU-minutes."]}}